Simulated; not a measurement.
{"formula": "Li4MnV3O8", "space_group": "C2/m", "property": "refractive index and optical absorption", "method": {"name": "r²SCAN+U by independent particles, moved to HSE06's gap, without excitons, local fields, phonons or spin–orbit coupling", "program": "dft", "known_error": "We have no test on magnets, and in our tests on 54 other crystals with direct gaps over 1.2 eV, it missed the refractive index measured below the gap by 3% on average."}, "notes": ["HSE06 can hold up moments and open a false gap in a compound that is really a metal, as many with one d electron or a mixed valence are.", "The onsets share the error of HSE06's gap. In our tests on 44 magnetic insulators of 3d metals, HSE06 missed the measured gap, mostly an edge of absorption, by 0.7 eV on average, and was usually too wide.", "Coordinates of k are in the reciprocal axes of the conventional cell.", "The remaining notes are on the crystal's structure and ground state.", "In our tests on oxides, the gap in r²SCAN with a U missed measured ones by 0.5 eV on average, and was about as often too wide as too narrow.", "r²SCAN+U can choose the wrong magnetic order, or give one to a crystal that really has none."], "caution": "Some of these results are doubtful; see the notes after them.", "values": {"refractive_index_at_long_wavelengths": 2.12, "electronic_permittivity": 4.49, "refractive_index_at_589_nm": 2.24, "refractive_index_at_589_nm_by_polarisation": {"along a": 1.97, "perpendicular to the ab plane": 2.2, "along b": 2.53}, "birefringence_at_long_wavelengths": 0.388, "birefringence_at_589_nm": 0.557, "abbe_number": null, "onset_of_direct_absorption_at_1_per_μm_eV": 2.78, "onset_above_band_gap_eV": 0.58, "onset_of_direct_absorption_at_10_per_μm_eV": 2.84, "direct_absorption_at_589_nm_per_μm": 0, "efficiency_of_an_ideal_solar_cell_0.5_μm_thick_by_direct_absorption_percent": 7.1}, "structure": {"cell": {"a": 10.381, "b": 5.78, "c": 5.832, "beta": 124.54}, "sites": [["Li", "2a", 0, 0, 0], ["Li", "2b", 0, 0.5, 0], ["Li", "4f", 0.25, 0.25, 0.5], ["Mn", "2c", 0, 0, 0.5], ["V", "2d", 0, 0.5, 0.5], ["V", "4e", 0.25, 0.25, 0], ["O", "4i", 0.2575, 0, 0.773], ["O", "4i", 0.2558, 0, 0.2433], ["O", "8j", 0.0062, 0.2439, 0.7369]], "relaxed_in": "r²SCAN+U (U = 1.7 eV on Mn and 1 eV on V)", "starting_structure": "a calculated one from the Materials Project"}, "ground_state": {"method": "r²SCAN+U", "program": "dft", "energy_above_hull_meV_per_atom": 33, "magnetic_order": "ferrimagnetic", "kind_of_order_is_decided_in_this_method": false}, "notes_on_the_results": {"notes": ["Every transition is moved up by 1.50 eV, which makes the least direct gap 2.57 eV, as in HSE06. The band gap in HSE06 is 2.20 eV, and without phonons nothing is absorbed between the two. The calculated cell is nearly 4 copies of a smaller one, whose bands it folds together, so the least direct gap here may be an indirect gap of that smaller cell.", "The transition across r²SCAN+U's least direct gap, at a point near k = (0.33, 0.56, −0.37) in this cell's folded zone, is forbidden or nearly so: its Kane energy 2|p|²/m is under 0.01 eV. No transition at that point up to 3.0 eV higher has a mean Kane energy of 1 eV.", "Some polarisation reaches 1 per μm at 2.59 eV, and at 2.81 eV all of them do, a spread of 0.22 eV. The first polarisation lies nearly perpendicular to the ab plane and the last at 9° from a, 77° apart. In between, the strongest absorption falls back to 1.4 per μm, at 2.76 eV.", "Up to 10 eV, the mean ε₂, smoothed by 0.1 eV, has peaks of 3.0 at 3.0 eV, 1.1 at 3.8 eV, 2.8 at 6.2 eV and 6.5 at 9.0 eV.", "The mean index rises by 0.1890 from 656 to 486 nm, for an Abbe number of 6.6, which doesn't count, since the crystal absorbs at or near those wavelengths.", "Sunlight (AM1.5G) offers 10.7 mA/cm² above the band gap of 2.20 eV, of which a film 500 nm thick on a mirror, with no reflection at its front, absorbs 4.1 by direct transitions. With only the radiative loss of a perfect absorber with that gap, a film's efficiency would be 7.1%. That is as uncertain as the absorption near the edge.", "The shift exceeds the gap that it corrects, so the strength of the absorption near the edge is uncertain. Where that absorption is strong, the index is uncertain too, even at long wavelengths. In a magnet one shift for all transitions is crude, and those within an ion's own shell, which colour many such crystals, are missing.", "The remaining notes are on the crystal's structure and ground state.", "The magnetic order is undecided, since the lowest states are too close to rank with confidence.", "Against the structure on which the magnetic orders were first compared, the lowest one's relaxation shifts atoms by up to 0.06 Å."]}, "run_times": {"this_property": ["HSE06 single point with band energies (16 atoms, 48 k-points, bands at 5 k-points, spin-polarised): 47 s on 16 vCPUs (Intel Xeon).", "r²SCAN+U single point with independent-particle optics (16 atoms, 320 k-points, 160-point k-mesh for the optics, 116 bands, k·p interpolation between the k-points, spin-polarised): 70 s on 16 vCPUs (Intel Xeon).", "r²SCAN+U single point with independent-particle optics (16 atoms, 320 k-points, 1 k-point for the optics, 40 empty bands, spin-polarised): 73 s on 16 vCPUs (Intel Xeon).", "Together these used 51 vCPU-minutes."]}}